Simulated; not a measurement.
{"formula": "CuGe12Si16P3", "space_group": "P1", "property": "electric field gradients and quadrupole couplings", "method": {"name": "r²SCAN", "program": "dft", "known_error": "In our tests on 74 crystals, 83 quadrupole couplings of various elements lay typically 10% from the measured ones, and within 25% four times in five, though small ones can be far off."}, "notes": ["The gradients are for atoms at rest. Vzz is the tensor's principal value of largest size. A coupling is the size of eQVzz/h, for the isotope's tabulated quadrupole moment Q (Stone, IAEA, INDC(NDS)-0833, 2021). A site's number counts its element's sites in the structure's order.", "The remaining notes are on the crystal's structure and ground state.", "In an intermetallic compound, boride, carbide or silicide of a transition metal, the gap in r²SCAN can be too wide as well as too narrow."], "caution": "Some of these results are doubtful; see the notes after them.", "values": {"sites": {"Cu": {"Vzz_1e21_V_per_m2": -2.38, "asymmetry": 0.56, "Vzz_axis": "at 78° to its shortest bond (to P)", "isotope": "63Cu", "quadrupole_coupling_size_MHz": 12.6, "highest_NQR_line_MHz": 6.64}, "Ge1": {"Vzz_1e21_V_per_m2": 3.09, "asymmetry": 0.89, "isotope": "73Ge", "quadrupole_coupling_size_MHz": 14.6, "highest_NQR_line_MHz": 2.28}, "Ge2": {"Vzz_1e21_V_per_m2": 14.7, "asymmetry": 0.14, "isotope": "73Ge", "quadrupole_coupling_size_MHz": 69.8, "highest_NQR_line_MHz": 11.6}, "Ge3": {"Vzz_1e21_V_per_m2": 2.83, "asymmetry": 0.42, "isotope": "73Ge", "quadrupole_coupling_size_MHz": 13.4, "highest_NQR_line_MHz": 2.2}, "Ge4": {"Vzz_1e21_V_per_m2": 2.18, "asymmetry": 0.67, "isotope": "73Ge", "quadrupole_coupling_size_MHz": 10.3, "highest_NQR_line_MHz": 1.66}, "Ge5": {"Vzz_1e21_V_per_m2": 1.2, "asymmetry": 0.94, "isotope": "73Ge", "quadrupole_coupling_size_MHz": 5.68, "highest_NQR_line_MHz": 0.875}, "Ge6": {"Vzz_1e21_V_per_m2": 8.9, "asymmetry": 0.89, "isotope": "73Ge", "quadrupole_coupling_size_MHz": 42.2, "highest_NQR_line_MHz": 6.56}, "Ge7": {"Vzz_1e21_V_per_m2": 13.0, "asymmetry": 0.33, "isotope": "73Ge", "quadrupole_coupling_size_MHz": 61.5, "highest_NQR_line_MHz": 10.2}, "Ge8": {"Vzz_1e21_V_per_m2": 3.02, "asymmetry": 0.87, "isotope": "73Ge", "quadrupole_coupling_size_MHz": 14.3, "highest_NQR_line_MHz": 2.23}, "Ge9": {"Vzz_1e21_V_per_m2": -10.7, "asymmetry": 0.32, "isotope": "73Ge", "quadrupole_coupling_size_MHz": 50.8, "highest_NQR_line_MHz": 8.39}, "Ge10": {"Vzz_1e21_V_per_m2": 3.29, "asymmetry": 0.81, "isotope": "73Ge", "quadrupole_coupling_size_MHz": 15.6, "highest_NQR_line_MHz": 2.45}, "Ge11": {"Vzz_1e21_V_per_m2": 3.89, "asymmetry": 0.59, "isotope": "73Ge", "quadrupole_coupling_size_MHz": 18.5, "highest_NQR_line_MHz": 2.99}, "Ge12": {"Vzz_1e21_V_per_m2": 2.47, "asymmetry": 0.47, "isotope": "73Ge", "quadrupole_coupling_size_MHz": 11.7, "highest_NQR_line_MHz": 1.92}, "Si1": {"Vzz_1e21_V_per_m2": -1.08, "asymmetry": 0.89}, "Si2": {"Vzz_1e21_V_per_m2": 4.04, "asymmetry": 0.2}, "Si3": {"Vzz_1e21_V_per_m2": 0.75, "asymmetry": 0.85}, "Si4": {"Vzz_1e21_V_per_m2": -0.48, "asymmetry": 1.0}, "Si5": {"Vzz_1e21_V_per_m2": 1.36, "asymmetry": 0.71}, "Si6": {"Vzz_1e21_V_per_m2": 1.97, "asymmetry": 0.79}, "Si7": {"Vzz_1e21_V_per_m2": 1.8, "asymmetry": 0.51}, "Si8": {"Vzz_1e21_V_per_m2": -3.12, "asymmetry": 0.88}, "Si9": {"Vzz_1e21_V_per_m2": 1.13, "asymmetry": 0.92}, "Si10": {"Vzz_1e21_V_per_m2": -1.19, "asymmetry": 0.66}, "Si11": {"Vzz_1e21_V_per_m2": -4.16, "asymmetry": 0.16}, "Si12": {"Vzz_1e21_V_per_m2": -1.1, "asymmetry": 0.99}, "Si13": {"Vzz_1e21_V_per_m2": -1.74, "asymmetry": 0.98}, "Si14": {"Vzz_1e21_V_per_m2": -2.69, "asymmetry": 0.71}, "Si15": {"Vzz_1e21_V_per_m2": -2.53, "asymmetry": 0.59}, "Si16": {"Vzz_1e21_V_per_m2": 2.21, "asymmetry": 0.37}, "P1": {"Vzz_1e21_V_per_m2": 9.45, "asymmetry": 1.0}, "P2": {"Vzz_1e21_V_per_m2": 3.25, "asymmetry": 0.22}, "P3": {"Vzz_1e21_V_per_m2": -6.28, "asymmetry": 0.18}}}, "structure": {"cell": {"a": 6.719, "b": 10.271, "c": 10.274, "alpha": 81.73, "beta": 83.77, "gamma": 70.95}, "sites": [["Cu", "1a", 0.0025, 0.0008, -0.0011], ["Ge", "1a", 0.3537, 0.8012, 0.3449], ["Ge", "1a", 0.3541, 0.6704, 0.7226], ["Ge", "1a", 0.3643, 0.2878, 0.852], ["Ge", "1a", 0.486, 0.1821, 0.4218], ["Ge", "1a", 0.4929, 0.5605, 0.2978], ["Ge", "1a", 0.4986, 0.0463, 0.8004], ["Ge", "1a", 0.8581, 0.6127, 0.9139], ["Ge", "1a", 0.8601, 0.3513, 0.6588], ["Ge", "1a", 0.8801, 0.9806, 0.8011], ["Ge", "1a", 0.9755, 0.3707, 0.8706], ["Ge", "1a", 0.9828, 0.1142, 0.605], ["Ge", "1a", 0.9866, 0.5002, 0.486], ["Si", "1a", 0.3584, 0.0408, 0.5968], ["Si", "1a", 0.359, 0.5483, 0.0939], ["Si", "1a", 0.3618, 0.168, 0.2119], ["Si", "1a", 0.3629, 0.4191, 0.4711], ["Si", "1a", 0.4845, 0.4311, 0.6757], ["Si", "1a", 0.4899, 0.8114, 0.5496], ["Si", "1a", 0.5006, 0.312, 0.0503], ["Si", "1a", 0.5027, 0.9304, 0.1684], ["Si", "1a", 0.861, 0.7349, 0.5354], ["Si", "1a", 0.8641, 0.1051, 0.3976], ["Si", "1a", 0.8716, 0.8633, 0.153], ["Si", "1a", 0.8713, 0.4782, 0.2801], ["Si", "1a", 0.9752, 0.8718, 0.36], ["Si", "1a", 0.9745, 0.7547, 0.7368], ["Si", "1a", 0.9838, 0.6295, 0.1183], ["Si", "1a", 0.9862, 0.2481, 0.2291], ["P", "1a", 0.3529, 0.9194, 0.9779], ["P", "1a", 0.4792, 0.6939, 0.9305], ["P", "1a", 0.8644, 0.2235, 0.0376]], "relaxed_in": "r²SCAN", "starting_structure": "a calculated one from the Open Quantum Materials Database"}, "ground_state": {"method": "r²SCAN", "program": "dft", "energy_above_hull_meV_per_atom": 70, "magnetic_order": "none"}, "notes_on_the_results": {"notes": ["By Löwdin's projections, Cu's d orbitals hold 9.71 electrons, and dxy + dx²−y² − (dxz + dyz)/2 − dz² is −0.02, with z along the axis of Vzz. These counts move charge from anions to cations, so they compare only between sites with like neighbours, and to about 0.03 electron. A positive imbalance makes Vzz more positive, but uneven p orbitals, which aren't counted, often outweigh it.", "Where the asymmetry is near 1, Vzz's sign and axis say little."]}, "run_times": {"this_property": ["r²SCAN single point with electric field gradients (32 atoms, 72 k-points): 59 s on 16 vCPUs (AMD EPYC).", "r²SCAN single point (32 atoms, 72 k-points): 79 s on 16 vCPUs (AMD EPYC).", "Together these used 37 vCPU-minutes."]}}